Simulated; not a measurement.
{"title": "Ge dissolved in hexagonal VN", "series": ["Ge in conducting nitrides, between the sites", "Ge in conducting nitrides, on a metal's site", "Ge in conducting nitrides, on a non-metal's site", "Guests in hexagonal VN, between the sites", "Guests in hexagonal VN, on the N site", "Guests in hexagonal VN, on the V site"], "method": "Plane-wave PAW DFT in our DFT code, in a neutral periodic cell of the ideal crystal, of fixed size, at 0 K, with no zero-point energy or spin–orbit coupling. The learned potential PET-OMat-S 1.0 proposed starting structures, and gives none of the values. r²SCAN relaxed them with quicker settings: a 2×2×2 k-mesh, a smearing of 0.2 eV, coarser grids, larger cores for a host's late metals, and plane waves that fade out around 390 eV. r²SCAN's energies are single points at those structures, on a 6×6×6 mesh (interpolated from a coarser one) with that cutoff at 510 eV and a search for lower electronic and magnetic states, and are extrapolated from a smearing of 0.1 eV to none. PBEsol, RPBE and optB86b-vdW gave single points on the coarse mesh, with spin only where r²SCAN has moments and with those structures stretched to each one's own lattice, and take r²SCAN's correction for the mesh.", "definitions": "A solution energy is that of putting one guest atom in the crystal, and is positive where that costs energy. The guest comes from diamond-cubic Ge. A removed host atom goes to a reservoir at either of two limits. Each is where the host meets that pure element (body-centred cubic V; N₂ gas) or, if that comes first, where the other element's vacancies cost nothing. Each method has its own limits, which are named as in r²SCAN. These are outer bounds, which ignore antisites, the host's other compounds and any that the guest would form. A relaxation volume is by how much the defect would swell the crystal at a fixed shape (which the bulk modulus also assumes), from the cell's pressure. The strain energy is roughly what that swelling would take off the solution energy, and hasn't been taken off. A route's highest saddle includes the making of any vacancy, and so is its activation energy in equilibrium, along its easiest direction. Routes and sites that aren't listed aren't compared, and may be lower.", "known_errors": "These solution energies haven't been checked against measurements. Interstitials' barriers in compounds haven't been checked against measurements. In compounds, activation energies were on average 51% off the measured ones, and 9 of 10 were too high. That misses our mark for the values. In tests, a final mesh 1.6 times as dense moved 9 solution energies by 0.03 eV on average (0.9% of their size, and 0.06 eV at most). Cells of twice the size moved 15 solution energies by 0.05 eV on average (1.4% of their size, and 0.19 eV at most). VASP in our DFT code's place moved 9 solution energies by 0.01 eV on average (0.3% of their size, and 0.03 eV at most).", "doubts": ["Some of these results are doubtful; see the notes after them."], "host": {"name": "hexagonal VN", "structure": "WC type", "space_group": "P-6m2 (187)", "r²SCAN lattice constants, Å": [2.728, 2.728, 2.633], "r²SCAN bulk modulus, GPa": 359, "supercell": "128 sites, at least 10.53 Å from their images", "formation energy, eV per atom": {"r²SCAN": -1.35, "PBEsol": -1.38, "RPBE": -0.97, "optB86b-vdW": -1.37}, "r²SCAN mean Bader charges, e": {"V": 1.49, "N": -1.49}, "r²SCAN chemical potentials, in eV from the pure elements'": {"V-rich": {"V": 0.0, "N": -2.71}, "N-rich": {"V": -2.71, "N": 0.0}}}, "sites": {"on the V site": {"solution energy, eV": {"against pure V": {"r²SCAN": 5.88, "PBEsol": 5.43, "RPBE": 5.36, "optB86b-vdW": 5.54}, "V-rich": {"r²SCAN": 5.88, "PBEsol": 5.43, "RPBE": 5.36, "optB86b-vdW": 5.54}, "N-rich": {"r²SCAN": 3.17, "PBEsol": 2.67, "RPBE": 3.42, "optB86b-vdW": 2.81}}, "agreement": "r²SCAN, PBEsol, RPBE and optB86b-vdW put its value against pure V from 5.36 to 5.88 eV, a spread of 9% of r²SCAN's value.", "in r²SCAN": {"guest's nearest atoms' distances, Å": {"N": [2.12, 2.12, 2.12, 2.12, 2.12, 2.12], "V": [2.66, 2.66, 2.73, 2.73, 2.73, 2.73, 2.74, 2.74]}, "guest's Bader charge, e": 1.4, "guest's Bader volume, Å³": 9.1, "guest's moment, μB": 0.0, "relaxation volume, Å³": 2.9, "those distances in the perfect crystal, Å": {"N": [2.05, 2.05, 2.05, 2.05, 2.05, 2.05], "V": [2.63, 2.63]}, "guest's distance from the site, Å": 0.0, "largest move of a host atom, Å": 0.08, "strain energy of the fixed cell, eV": 0.01, "atoms around the guest (x y z from it, Å)": "N 1.39 -0.80 1.39; N 1.39 -0.80 -1.39; N -1.39 -0.80 1.39; N 0.00 1.60 1.39; N -1.39 -0.80 -1.39; N 0.00 1.60 -1.39; V 0.00 0.00 2.66; V 0.00 0.00 -2.66; V 2.73 0.01 0.00; V 1.36 -2.37 0.00; V -1.36 -2.37 0.00; V 1.37 2.37 0.00; V -2.74 0.01 0.00; V -1.37 2.37 0.00; N 0.00 -3.15 1.31; N 2.73 1.58 1.31; N 0.00 -3.15 -1.31; N 2.73 1.58 -1.31; N -2.73 1.58 1.31; N -2.73 1.58 -1.31"}}, "on the N site": {"solution energy, eV": {"against pure N": {"r²SCAN": 7.94, "PBEsol": 7.71, "RPBE": 6.88, "optB86b-vdW": 7.65}, "V-rich": {"r²SCAN": 5.23, "PBEsol": 4.95, "RPBE": 4.93, "optB86b-vdW": 4.92}, "N-rich": {"r²SCAN": 7.94, "PBEsol": 7.71, "RPBE": 6.88, "optB86b-vdW": 7.65}}, "agreement": "r²SCAN, PBEsol, RPBE and optB86b-vdW put its value against pure N from 6.88 to 7.94 eV, a spread of 13% of r²SCAN's value.", "in r²SCAN": {"guest's nearest atoms' distances, Å": {"V": [2.22, 2.22, 2.22, 2.22, 2.22, 2.22], "N": [2.68, 2.68, 2.76, 2.76, 2.76, 2.76, 2.76, 2.76]}, "guest's Bader charge, e": -0.58, "guest's Bader volume, Å³": 12.8, "guest's moment, μB": 0.0, "relaxation volume, Å³": 13.1, "those distances in the perfect crystal, Å": {"V": [2.05, 2.05, 2.05, 2.05, 2.05, 2.05], "N": [2.63, 2.63]}, "guest's distance from the site, Å": 0.0, "largest move of a host atom, Å": 0.17, "strain energy of the fixed cell, eV": 0.18, "atoms around the guest (x y z from it, Å)": "V 1.49 0.86 -1.40; V 0.00 -1.72 1.40; V 0.00 -1.72 -1.40; V 1.49 0.86 1.40; V -1.49 0.86 1.40; V -1.49 0.86 -1.40; N 0.00 0.00 -2.68; N 0.00 0.00 2.68; N 2.76 0.02 0.00; N 1.36 -2.40 0.00; N 1.39 2.38 0.00; N -1.39 2.38 0.00; N -1.36 -2.40 0.00; N -2.76 0.02 0.00; V 2.73 -1.58 1.32; V 2.73 -1.58 -1.32; V 0.00 3.15 1.32; V 0.00 3.15 -1.32; V -2.73 -1.58 -1.32; V -2.73 -1.58 1.32"}}, "added, as an interstitial": {"solution energy, eV": {"r²SCAN": 12.1, "PBEsol": 11.73, "RPBE": 11.21, "optB86b-vdW": 11.6}, "agreement": "r²SCAN, PBEsol, RPBE and optB86b-vdW put it from 11.21 to 12.10 eV, a spread of 7% of r²SCAN's value.", "in r²SCAN": {"form": "The guest is on a site of N, 0.04 Å from its centre. An atom of N (1.8 Å from the guest) lies off the sites, 1.76 Å from an atom of V.", "guest's nearest atoms' distances, Å": {"N": [1.82], "V": [2.24, 2.24, 2.24, 2.24, 2.3, 2.3]}, "guest's Bader charge, e": -0.16, "guest's Bader volume, Å³": 11.9, "guest's moment, μB": 0.0, "relaxation volume, Å³": 22.1, "atoms around the guest (x y z from it, Å)": "N 1.18 -0.68 1.21; V -1.50 0.87 -1.41; V -1.51 0.87 1.40; V 1.48 0.88 -1.44; V -0.02 -1.72 -1.44; V 1.53 1.03 1.38; V -0.13 -1.84 1.38; N -0.01 0.01 -2.68; N -1.41 2.38 -0.01; N -2.77 0.03 -0.01; N -0.15 0.08 2.77; N 1.38 2.43 -0.04; N -1.41 -2.41 -0.04; N 2.83 0.08 -0.12; N 1.35 -2.49 -0.12; V 2.71 -1.57 -1.35; V -0.02 3.16 -1.34; V -2.75 -1.57 -1.34; V 2.77 -1.60 1.26; V -0.02 3.19 1.30; V -2.77 -1.57 1.30", "strain energy of the fixed cell, eV": 0.5}}}, "compared": {"V-rich": {"lowest of these sites": {"r²SCAN": "N site", "PBEsol": "N site", "RPBE": "N site", "optB86b-vdW": "N site"}, "each route's highest saddle over the guest on its lowest site, eV": {"as an interstitial": {"r²SCAN": 8.24, "PBEsol": 8.37, "RPBE": 7.83, "optB86b-vdW": 8.21}, "by V vacancies": {"r²SCAN": 7.39, "PBEsol": 7.65, "RPBE": 6.6, "optB86b-vdW": 7.59}, "by N vacancies": {"r²SCAN": 4.32, "PBEsol": 4.31, "RPBE": 3.93, "optB86b-vdW": 4.25}}, "lowest of these routes": {"r²SCAN": "by N vacancies", "PBEsol": "by N vacancies", "RPBE": "by N vacancies", "optB86b-vdW": "by N vacancies"}}, "N-rich": {"lowest of these sites": {"r²SCAN": "V site", "PBEsol": "V site", "RPBE": "V site", "optB86b-vdW": "V site"}, "each route's highest saddle over the guest on its lowest site, eV": {"as an interstitial": {"r²SCAN": 10.3, "PBEsol": 10.66, "RPBE": 9.34, "optB86b-vdW": 10.32}, "by V vacancies": {"r²SCAN": 4.03, "PBEsol": 4.42, "RPBE": 4.22, "optB86b-vdW": 4.23}, "by N vacancies": {"r²SCAN": 11.8, "PBEsol": 12.11, "RPBE": 9.33, "optB86b-vdW": 11.84}}, "lowest of these routes": {"r²SCAN": "by V vacancies", "PBEsol": "by V vacancies", "RPBE": "by V vacancies", "optB86b-vdW": "by V vacancies"}}}, "notes_on_the_results": {"doubts": ["The route by V vacancies has doubts, which its own record lists.", "The route by N vacancies has doubts, which its own record lists."]}, "run_times": ["r²SCAN relaxation of the perfect supercell, in our DFT code (128 atoms): 50 s on 16 vCPUs (AMD EPYC).", "r²SCAN single points at the full cutoff, on the fine mesh with a search for lower electronic states, and on the coarse mesh, in our DFT code (128 atoms): 379 s on 32 vCPUs (AMD EPYC).", "single points in PBEsol, RPBE, optB86b-vdW, in our DFT code (128 atoms): 97 s on 8 vCPUs (AMD EPYC).", "relaxations of a reference crystal or molecule in each functional, in our DFT code, 8 runs (1 to 8 atoms): 8 to 26 s each on 8 vCPUs (AMD EPYC).", "a search for single sites' forms with the learned potential PET-OMat-S 1.0, which only proposes structures, 2 runs (128 atoms): 72 to 80 s each on 4 vCPUs (AMD EPYC).", "r²SCAN relaxations of one site, in our DFT code, 2 runs (128 atoms): 78 to 91 s each on 8 vCPUs (AMD EPYC 9755).", "r²SCAN single points at the full cutoff, on the fine mesh with a search for lower electronic states, and on the coarse mesh, in our DFT code, 5 runs (128 to 129 atoms): 33 to 43 s each on one H100.", "single points in PBEsol, RPBE, optB86b-vdW, in our DFT code, 3 runs (128 to 129 atoms): 10 to 24 s each on one H100.", "a search for forms and paths with the learned potential PET-OMat-S 1.0, which only proposes structures (129 atoms): 1,157 s on 8 vCPUs (Intel Xeon).", "a stretch of the search for the lowest path, which is many r²SCAN relaxations and elastic bands, in our DFT code (129 atoms): 446 s on one H100."]}